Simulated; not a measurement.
{"formula": "Y2Pt3ZnGe4", "space_group": "P-4m2", "property": "plasma frequency and Fermi velocity", "method": {"name": "r²SCAN", "program": "The DFT code and BoltzTraP2 26.3.1", "known_error": "In our tests on 28 metals, its plasma frequencies missed the measured ones by 13% in the median and were mostly too high, most of all in the magnets Fe and FeSn, at 1.7 and 2.6 times the measured."}, "notes": ["BoltzTraP2 interpolated the bands from 276 irreducible k-points. The sums over the Fermi surface are at 300 K, without spin–orbit coupling. The plasma frequency is Drude's, unscreened. All electrons are taken to have one mean free path λ, which isn't calculated. Correlations that make electrons heavier are left out."], "structure": {"cell": {"a": 4.136, "c": 10.714}, "sites": [["Y", "2g", 0, 0.5, 0.2412], ["Pt", "1a", 0, 0, 0], ["Pt", "2g", 0, 0.5, 0.6339], ["Zn", "1b", 0.5, 0.5, 0], ["Ge", "1c", 0.5, 0.5, 0.5], ["Ge", "1d", 0, 0, 0.5], ["Ge", "2g", 0, 0.5, 0.8608]], "relaxed_in": "r²SCAN", "starting_structure": "a calculated one from the Alexandria database"}, "values": {"plasma_frequency_eV": 4.82, "rms_fermi_velocity_1e5_m_per_s": 7.78, "resistivity_times_mean_free_path_1e-16_ohm_m2": 16.9, "lowest_plasma_frequency_eV": 4.31, "highest_plasma_frequency_eV": 5.06, "resistivity_times_mean_free_path_along_best_axis_1e-16_ohm_m2": 15.5, "resistivity_times_mean_free_path_along_worst_axis_1e-16_ohm_m2": 20.4}, "ground_state": {"method": "r²SCAN", "program": "dft", "energy_above_hull_meV_per_atom": 18, "magnetic_order": "none"}, "notes_on_the_results": {"notes": ["The plasma frequency is 5.06 eV in the ab plane and 4.31 along c, with a root mean square of 4.82. On their own k-mesh, these sums have 0.27 states per eV and atom at the Fermi level.", "The resistivity times λ is 15.5 × 10⁻¹⁶ Ω m² in the ab plane and 20.4 along c, with a harmonic mean of 16.9."]}, "run_times": {"this_property": ["r²SCAN single point with band energies (10 atoms, 256 k-points, bands at 50 k-points): 33 s on 4 vCPUs (Intel Xeon).", "r²SCAN single point with band energies, 4 runs (10 atoms, 256 k-points): from 10 s (bands at 126 k-points) to 30 s (bands at 320 k-points) on 16 vCPUs (AMD EPYC), summing to 80 s.", "BoltzTraP2, band interpolation and Boltzmann transport, 3 runs (10 atoms, 5 bands): from 5 s (50 irreducible k-points) to 7 s (276 irreducible k-points) on 4 vCPUs (AMD EPYC), summing to 18 s.", "Together these used 25 vCPU-minutes."]}}